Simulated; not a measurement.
{"formula": "CaNi3B2", "space_group": "P6_422", "property": "electric field gradients and quadrupole couplings", "method": {"name": "r²SCAN", "program": "our DFT code", "known_error": "In our tests on 74 crystals, 83 quadrupole couplings of various elements lay typically 10% from the measured ones, and within 25% four times in five, though small ones can be far off."}, "notes": ["The gradients are for atoms at rest. Vzz is the tensor's principal value of largest size. A coupling is the size of eQVzz/h, for the isotope's tabulated quadrupole moment Q (Stone, IAEA, INDC(NDS)-0833, 2021). A site's number counts its element's sites in the structure's order."], "caution": "Some of these results are doubtful; see the notes after them.", "values": {"sites": {"Ca": {"Vzz_1e21_V_per_m2": 7.09, "asymmetry": 0.03, "isotope": "43Ca", "quadrupole_coupling_size_MHz": 7.0, "highest_NQR_line_MHz": 1.5}, "Ni1": {"Vzz_1e21_V_per_m2": 1.71, "asymmetry": 0.98, "isotope": "61Ni", "quadrupole_coupling_size_MHz": 6.69, "highest_NQR_line_MHz": 3.84}, "Ni2": {"Vzz_1e21_V_per_m2": 2.21, "asymmetry": 0.93, "isotope": "61Ni", "quadrupole_coupling_size_MHz": 8.67, "highest_NQR_line_MHz": 4.92}, "B": {"Vzz_1e21_V_per_m2": -0.59, "asymmetry": 0.27, "Vzz_axis": "at 35° to its shortest bond (to Ni)", "isotope": "11B", "quadrupole_coupling_size_MHz": 0.574, "highest_NQR_line_MHz": 0.291}}}, "structure": {"cell": {"a": 5.021, "c": 8.846}, "sites": [["Ca", "3a", 0, 0, 0], ["Ni", "3d", 0.5, 0, 0.5], ["Ni", "6f", 0.5, 0, 0.1996], ["B", "6i", 0.3729, 0.7458, 0]], "relaxed_in": "r²SCAN", "starting_structure": "a guess, made by putting other elements into another crystal's structure, and relaxing or resizing it with learned potentials"}, "ground_state": {"method": "r²SCAN", "program": "our DFT code", "energy_above_hull_meV_per_atom": 21, "magnetic_order": "none"}, "notes_on_the_results": {"notes": ["By Löwdin's projections, B's p orbital along the axis of Vzz holds 0.98 electrons, and the two across it 0.92 each on average. These counts move charge from anions to cations, so they compare only between sites with like neighbours, and to about 0.03 electron. In our tests an imbalance of under 0.2 electron followed the gradient poorly.", "The gradient at Ni1 and Ni2 is less sure than the known error says. In our repeats of gradients over 0.3 × 10²¹ V/m² that passed our other checks, our DFT code's and VASP's sizes differed by over a quarter at 17 of 48 sites of Ni and 12 of 44 of Ir, against 4% of all others.", "At Ca, Ni1 and Ni2, a coarser mesh of k-points may change the gradient by up to a quarter, or by 0.04 × 10²¹ V/m² where it is small.", "Where the asymmetry is near 1, Vzz's sign and axis say little."]}, "run_times": {"this_property": ["Our DFT code, r²SCAN single point with electric field gradients (18 atoms, 1,352 k-points): 39 s on 16 vCPUs (Intel Xeon).", "Our DFT code, r²SCAN single point with electric field gradients (18 atoms, 600 k-points): 38 s on 4 vCPUs (AMD EPYC).", "Our DFT code, r²SCAN single point (18 atoms, 600 k-points): 52 s on 4 vCPUs (AMD EPYC).", "Together these used 16 vCPU-minutes."]}}